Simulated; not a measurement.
{"formula": "Y2Pt9Zn", "space_group": "P4/mmm", "property": "optical response and colour of a metal", "method": {"name": "r²SCAN", "program": "dft", "known_error": "In our tests on 21 metals, its reflectance near 633 nm missed the measured one by 4 percentage points in the median, but by 19 to 28 in copper, TiN and AuAl₂, and in an earlier test by 38 in VN."}, "notes": ["The spectrum is that of independent particles, without local fields or spin–orbit coupling. The free electrons' damping isn't calculated, but taken as 0.1 eV. The transitions between bands are smeared by 0.1 eV, and their lifetimes, which would smooth peaks and dips, are left out.", "A reflectance is a flat surface's at normal incidence, and the colour is that of its mirror reflection in daylight. They and ε are means over polarisations. The film is free-standing and has that mean ε, and the sunlight is AM1.5G. The sphere is far smaller than the wavelength, and a value for a range is a mean over photon energy. The dip is the lowest clear local minimum from 390 to 750 nm, and its place is only rough.", "The lowest plasmon is taken as the first energy at which ε₁ rises through zero with an ε₂ under 2, or under 5 if that zero is sharp."], "structure": {"cell": {"a": 4.054, "c": 11.972}, "sites": [["Y", "2g", 0, 0, 0.3268], ["Pt", "1c", 0.5, 0.5, 0], ["Pt", "2e", 0, 0.5, 0.5], ["Pt", "2h", 0.5, 0.5, 0.3268], ["Pt", "4i", 0, 0.5, 0.1527], ["Zn", "1a", 0, 0, 0]], "relaxed_in": "r²SCAN", "starting_structure": "a calculated one from the Alexandria database"}, "values": {"unscreened_plasma_energy_of_free_electrons_eV": 4.16, "least_unscreened_plasma_energy_over_polarisations_eV": 3.21, "polarisation_of_plasmon_and_onset": "across c", "lowest_plasmon_eV": null, "interband_onset_eV": null, "reflectance_percent": {"450 nm": 66, "550 nm": 59, "633 nm": 52, "650 nm": 51}, "permittivity_at_633_nm": {"ε1": 13, "ε2": 24}, "dip_in_reflectance": {"wavelength_nm": 700, "reflectance_percent": 48}, "interband_ε2": {"0.5 eV": 72, "0.75 eV": 50, "1 eV": 29, "1.25 eV": 25, "1.5 eV": 21, "2 eV": 25, "3 eV": 16, "5 eV": 9.4}, "colour_CIELAB": {"L*": 81, "a*": -3, "b*": -6, "C*": 7}, "sunlight_absorbed_by_an_opaque_piece_percent": 40, "daylight_through_a_10_nm_film_percent": 13, "width_of_hyperbolic_range_eV": 0.0, "absorption_of_a_small_sphere_in_water_um2_per_um3": {"400 to 700 nm": 9.9, "700 to 1350 nm": 5.7}, "mean_interband_ε2_from_800_to_2500_nm": 36}, "ground_state": {"method": "r²SCAN", "program": "dft", "energy_above_hull_meV_per_atom": 9, "magnetic_order": "none"}, "notes_on_the_results": {"notes": ["The free electrons' plasma energy is 4.16 eV (4.6 across c and 3.2 along c). The plasmon is given for light polarised across c, where the crystal conducts best. That polarisation's ε₁ first rises through zero at 1.30 eV, but with an ε₂ of 23 that is too damped to count as a plasmon. That polarisation has no plasmon up to 24 eV.", "Up to 8 eV, the mean ε₂ of the transitions between bands has a local peak of 35 at 2.4 eV. For light polarised across c, the ε₂ of the transitions between bands is already over 1 at 0.3 eV, the lowest energy that is looked at, so no onset is given.", "Between 0.5 and 5 eV, a small sphere of it in water absorbs with its most prominent peak at 1.60 eV, where its cross-section for each volume is 7.5 μm² per μm³ and ε is 2.9 + 21i for the polarisation that absorbs most. By 5 eV that cross-section has risen further, to 55. The sphere's plasmon needs ε₁ near −3.5 and a small ε₂.", "From 1.30 eV to 1.49 eV, ε₁ is negative for one polarisation and positive for another, and that is the widest of several such stretches. But to count as hyperbolic it has to be larger in size than ε₂ in both, and no such range is 0.05 eV wide. Within that stretch it comes nearest at 1.42 eV, where ε is 1.9 + 22i across c and −2.2 + 24i along c."]}, "run_times": {"this_property": ["r²SCAN single point with independent-particle optics (12 atoms, 324 k-points, 162-point k-mesh for the optics, 214 bands, k·p interpolation between the k-points): 2.7 min on 4 vCPUs (AMD EPYC)."]}}